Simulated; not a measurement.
{"formula": "Ca8Zn2In", "space_group": "Imm2", "property": "magnetic moments under pressure", "method": {"name": "r²SCAN, from cells of slightly less and more volume with the shape and atoms relaxed, at 0 K", "program": "dft", "known_error": "In our tests of r²SCAN on three strongly magnetic metals, the net moment's fall with pressure was within 12% of the measured one in two of them, but three times too small in YFe₂, and in 29 crystals whose d ln m/d ln V was 1 or more, another meta-GGA found no magnetic order in half, and typically differed by a factor of two in the rest."}, "caution": "Some of these results are doubtful; see the notes after them.", "values": {"log_moment_slope_with_log_volume": 1.06, "hydrostatic_bulk_modulus_GPa": 24.4}, "structure": {"cell": {"a": 5.441, "b": 17.624, "c": 7.434}, "sites": [["Ca", "2a", 0, 0, 0], ["Ca", "2b", 0, 0.5, 0.2013], ["Ca", "4d", 0, 0.1586, 0.6289], ["Ca", "4d", 0, 0.2111, 0.0944], ["Ca", "4d", 0, 0.3975, 0.7796], ["Zn", "4d", 0, 0.3379, 0.3864], ["In", "2a", 0, 0, 0.4236]], "relaxed_in": "r²SCAN", "starting_structure": "a calculated one from the Alexandria database"}, "ground_state": {"method": "r²SCAN", "program": "dft", "energy_above_hull_meV_per_atom": 31, "magnetic_order": "ferromagnetic", "kind_of_order_is_decided_in_this_method": false}, "notes_on_the_results": {"notes": ["With 2% less and more volume (steps of 0.02 in ln V), and the shape and atoms relaxed, in the same magnetic order, the pressure changes by +0.51 and −0.47 GPa, which is a bulk modulus of 24.4 GPa. Each 1% of volume changes a by 0.23%, b by 0.44% and c by 0.33%.", "The integral of the spin density's size, which is 0.18 μB per atom, changes by −2.03% when squeezed and by +2.20% when stretched, so d ln m/d ln V is 1.06. The net moment changes by −0.002 and −0.002 μB per formula unit.", "Its elastic constants didn't settle whether the structure is mechanically stable, and these results are for it with its symmetry kept.", "The remaining notes are on the crystal's structure and ground state.", "DFT often gives a metal weak moments that the real one lacks, so this one's may not be real."]}, "run_times": {"this_property": ["r²SCAN relaxation in a fixed cell, 8 runs (11 atoms, 240 k-points, spin-polarised): from 79 s (2 steps) to 2.6 min (3 steps) on 16 vCPUs (AMD EPYC), summing to 15 min."]}}